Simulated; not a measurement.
{"film": "amorphous SiBCN with 8% H", "guest": "Ta", "charge": "0", "method": "Plane-wave PAW DFT in our DFT code, at Γ, in fixed periodic cells with one added atom of the guest. Many starts were proposed by a learned potential, and r²SCAN found every structure here, with a cutoff of 330 eV, coarse grids and a held total spin. Energies are single points at those structures, with a free spin and the program's search for lower electronic states, in r²SCAN, r²SCAN+rVV10 and PBEsol at 570 eV, and in HSE06 and DD-PBE0 at 510 eV. (The cutoffs are smooth, and the program's warnings quote their upper ends, 10% higher.) Another method may prefer another site, spin or path than r²SCAN's. DD-PBE0 is PBE0 with 1/ε∞ of exact exchange, here 0.27. A full shell with a wide gap was tested for a magnetic state only in r²SCAN. There is no spin–orbit coupling, and no thermal or zero-point term. A cell's highest filled and lowest empty Kohn–Sham levels are given where they lie at the guest, shifted for its images, which can put them outside the gap.", "cells": "The film is modelled by 5 periodic cells, with no surface, which were chosen from 12 for a low energy and a wide gap. Each was built from chosen groups, with no dangling bond, by Wooten, Winer and Weaire's bond switching on our own rough springs, at a chosen 2.3 g/cm³, so its chemistry is assumed, and a deposited film has more defects. The learned potential PET-MAD-S 1.6 then relaxed each, with or without a brief anneal, and kept whichever of 20 or more local disturbances lowered it, and r²SCAN+rVV10 relaxed it to zero stress. This record uses 3 of them. Once relaxed, the first has a threefold Si, a twofold B and two threefold C, and the second a twofold N.", "check_against_measurements": "This film and charge haven't been checked. In the method's main check, which it missed, singly charged ions' barriers in SiO₂ and As₂Se₃ were about a quarter too low. Six looser comparisons were from 56% too low to 31% too high, and four disputed or doubtful measurements were missed by factors of 2 to 9.", "known_errors": "Cells' barriers scatter by a median 21% of their mean. A missed chain leaves a barrier too high, and a missed site too low. Searched twice as hard from another seed, 11 barriers under 2.8 eV moved by a mean of 7% (37% at worst). Higher ones are usually too high: 11 moved by a mean of 12% (39% at worst), mostly downwards. The RPA, at r²SCAN's structures, differed from 113 full shells' barriers by a mean of 4%, and VASP's r²SCAN from 14 barriers by 1%. In cells four times as large, 9 barriers at charge +1 moved by a mean of 1.4%, and 3 other saddles weren't found again. Real films have rarer and deeper traps, and other defects, than a few small cells do.", "film_alone": {"atoms_in_a_cell": {"Si": 28, "B": 24, "N": 54, "C": 8, "H": 10}, "density_g_per_cm3": 2.4, "r²SCAN_permittivity_at_Γ_as_a_median_of_three_cells": {"static": 6.78, "optical": 3.76}, "gap_at_Γ_eV": {"r²SCAN": 2.57, "r²SCAN+rVV10": 2.55, "PBEsol": 2.1, "HSE06": 3.32, "DD-PBE0": 4.23}, "flaws_summed_over_these_cells": {"Si with 3 bonds": 1, "Si with 5 bonds": 1, "B with 2 bonds": 1, "N with 4 bonds": 4, "C with 3 bonds": 2, "N with 2 bonds": 1, "B with 4 bonds": 2}}, "definitions": "A cell's barrier is the highest top on the lowest chain of hops found that takes the guest from its lowest site to a site at least 10 Å away, and counts from the lowest site. The search, in r²SCAN, pulled the guest from the low sites in many directions, ran elastic bands between some of them, converged the saddles that mattered, and relaxed to both sides of each. The other methods were run only at the first site and r²SCAN's one or two highest tops, so they can miss their own highest. It's that atom's own barrier, with no field and no other defect. The charge is the whole cell's, and the barrier has no correction for its images. The film's strain energy is that of its atoms as they stand, with the guest taken away, over the untouched film. Its lasting change compares the last site with the first, each emptied and relaxed. Two of the film's atoms count as bonded up to 0.33 Å over their covalent radii's sum, unless both are Si, Ge, B or P and they share two or more N, O or C neighbours. A bond is listed as broken or made only if their distance also changes by over 0.5 Å, and a metal's contacts with metals, Si or Ge aren't listed.", "this_charge's_mean_energy_over_the_stablest_at_mid-gap_eV": {"HSE06": 0.41}, "methods_spread_percent_of_r²SCAN's": 5, "methods_agree_on_the_cells'_order": false, "by_cell": {"cell 1": {"search": "7 paths that a learned potential proposed, 305 pulls (115 of them drawing together atoms of the film that had lost a bond) and 18 bands met 173 sites and 36 converged saddles, in 20,144 force calls, of which the last 7,806 gained little or nothing.", "r²SCAN": {"lowest_site": {"film's_bonds_changed": {"broken": {"Si–N": 6, "Si–C": 2, "B–N": 1}, "made": {"Si–N": 4, "Si–C": 2, "Si–Si": 1, "Si–B": 1}}, "neighbours_Å": "N 2.02, N 2.11, N 2.15, N 2.25, N 2.29, N 2.48, C 2.52", "guest's_Bader_charge_e": 2.28, "cell's_moment_μB": 1.0, "guest's_Hirshfeld_moment_μB": 0.69, "highest_filled_level": {"over_the_film's_valence_edge_eV": 0.89, "share_on_the_guest": 0.56}, "lowest_empty_level": {"over_the_film's_valence_edge_eV": 2.37, "share_on_the_guest": 0.37}, "film's_strain_energy_eV": 5.88, "atoms_within_3.6_Å_of_the_guest_xyz": "N 0.17 -1.90 -0.64; N -0.88 0.41 -1.87; N 0.97 1.92 -0.04; N -1.45 -1.21 1.22; N -0.85 1.58 1.42; N 1.80 -0.17 -1.69; C 1.45 -1.11 1.74; B -0.13 2.59 0.72; B 1.95 1.60 1.09; Si -0.19 -1.05 2.55; H 1.33 2.33 -0.90; B -1.90 -0.60 -2.02; Si 0.54 0.48 -2.85; Si -1.10 -2.72 0.16; Si 1.63 -1.95 -1.51; Si -3.05 -0.71 0.73; N 3.06 0.73 0.73; B 2.85 -0.61 1.43; N -3.07 -0.64 -1.03; Si 3.27 0.55 -1.00; Si -0.17 1.70 3.04"}, "highest_top": {"distance_from_the_lowest_site_Å": 8.8, "film's_bonds_changed_since_then": {"broken": {"Si–N": 6, "Si–B": 1, "B–C": 1}, "made": {"Si–N": 5, "Si–C": 1, "B–N": 3}}, "neighbours_Å": "N 1.96, N 2.05, N 2.38, Si 2.53, Si 2.63, N 2.88", "guest's_Bader_charge_e": 1.69, "cell's_moment_μB": 1.0, "guest's_Hirshfeld_moment_μB": 0.79, "highest_filled_level": {"over_the_film's_valence_edge_eV": 0.94, "share_on_the_guest": 0.58}, "film's_strain_energy_eV": 7.91, "atoms_within_3.6_Å_of_the_guest_xyz": "N -1.22 1.18 -0.98; N 0.79 -0.55 -1.81; N -2.24 -0.20 0.77; B -2.20 1.14 0.02; Si 2.41 -0.78 0.13; Si 1.85 1.60 0.98; N -1.61 -1.95 -1.37; N 2.46 0.02 1.65; Si -0.37 -1.54 -2.53; Si 1.22 0.80 -2.73; Si -2.76 -1.66 -0.10; B -1.11 2.31 -2.00; N 0.45 2.32 -2.36; B -2.48 -0.11 2.32; N 2.33 -2.49 0.67"}, "hops": [{"top_eV": 3.44, "top_is": "the highest point of a pull or a band, as no saddle converged", "neighbours_at_the_top_Å": "N 1.91, N 2.15, N 2.21, C 2.23, Si 2.32, N 2.37, N 2.45, N 2.55", "next_site_eV": 0.62, "neighbours_there_Å": "N 2.02, N 2.04, N 2.25, N 2.29, N 2.35, Si 2.56, C 2.56", "guest_moves_Å": 0.4, "film's_largest_move_Å": 1.8, "lesser_sites_passed": 2}, {"top_eV": 4.54, "neighbours_at_the_top_Å": "N 1.93, N 2.17, B 2.17, Si 2.40, H 2.52, N 2.53, N 2.83, B 2.90", "next_site_eV": 2.25, "neighbours_there_Å": "N 2.02, N 2.30, B 2.43, B 2.46, Si 2.53, N 2.55", "guest_moves_Å": 3.2, "film's_largest_move_Å": 1.3, "lesser_sites_passed": 3}, {"top_eV": 6.66, "top_is": "the highest point of a pull or a band, as no saddle converged", "neighbours_at_the_top_Å": "N 2.23, N 2.32, N 2.41, N 2.43", "next_site_eV": 4.44, "neighbours_there_Å": "N 1.96, N 2.00, N 2.06, N 2.50, Si 2.51, N 3.01", "guest_moves_Å": 7.8, "film's_largest_move_Å": 1.8, "lesser_sites_passed": 1}, {"top_eV": 6.36, "top_is": "the highest point of a pull or a band, as no saddle converged", "neighbours_at_the_top_Å": "N 2.00, N 2.04, N 2.23, N 2.33, Si 2.55, N 2.88", "next_site_eV": 3.2, "neighbours_there_Å": "N 1.96, N 2.11, N 2.34, Si 2.50, Si 2.65, N 2.77", "guest_moves_Å": 0.4, "film's_largest_move_Å": 2.2}, {"top_eV": 6.82, "top_is": "the highest point of a pull or a band, as no saddle converged", "neighbours_at_the_top_Å": "N 1.96, N 2.05, N 2.38, Si 2.53, Si 2.63, N 2.88", "next_site_eV": 3.65, "neighbours_there_Å": "N 1.92, N 2.01, N 2.27, Si 2.50, Si 2.64, N 2.85", "guest_moves_Å": 0.1, "film's_largest_move_Å": 0.7}, {"top_eV": 6.56, "top_is": "the highest point of a pull or a band, as no saddle converged", "neighbours_at_the_top_Å": "N 1.90, N 1.97, N 2.24, Si 2.63, Si 2.63, N 2.72, N 2.91", "next_site_eV": 3.62, "neighbours_there_Å": "N 1.91, N 1.94, N 1.96, N 1.99, Si 2.76", "guest_moves_Å": 1.8, "film's_largest_move_Å": 1.6, "lesser_sites_passed": 1}], "film's_bonds_changed_at_the_end": {"broken": {"Si–B": 1, "Si–N": 5, "B–C": 1, "B–N": 1}, "made": {"Si–B": 1, "Si–N": 4, "B–N": 3}}, "lasting_change_in_the_film_eV": 0.76}}, "cell 2": {"search": "8 paths that a learned potential proposed, 225 pulls (79 of them drawing together atoms of the film that had lost a bond) and 13 bands met 182 sites and 44 converged saddles, in 14,715 force calls, of which the last 7,763 gained little or nothing.", "r²SCAN": {"lowest_site": {"film's_bonds_changed": {"broken": {"Si–N": 4, "B–N": 2, "N–H": 1}, "made": {"Si–N": 2, "B–N": 1}}, "neighbours_Å": "H 1.77, N 2.03, N 2.09, N 2.12, N 2.38, N 2.47", "cell's_moment_μB": 1.0, "guest's_Hirshfeld_moment_μB": 0.67, "highest_filled_level": {"over_the_film's_valence_edge_eV": 1.69, "share_on_the_guest": 0.52}, "film's_strain_energy_eV": 7.4, "atoms_within_3.6_Å_of_the_guest_xyz": "H -1.12 -0.81 -1.11; N 0.29 -1.73 1.01; N -1.47 0.89 1.19; N 1.49 1.51 -0.06; N -1.08 1.77 -1.16; N 1.89 -0.74 -1.41; H -0.37 2.44 -0.84; B -0.99 0.77 2.54; Si 2.47 0.84 -1.34; Si -2.33 1.83 0.06; B 1.15 -2.77 0.50; B 2.04 2.22 1.03; Si -0.83 -2.26 2.21"}, "highest_top": {"distance_from_the_lowest_site_Å": 4.2, "film's_bonds_changed_since_then": {"broken": {"Si–N": 1, "B–N": 1, "N–H": 1}, "made": {"Si–N": 2, "B–N": 2, "N–H": 2}}, "neighbours_Å": "N 1.99, N 2.10, B 2.17, N 2.49, N 2.73", "guest's_Bader_charge_e": 1.47, "cell's_moment_μB": 1.0, "guest's_Hirshfeld_moment_μB": 0.82, "highest_filled_level": {"over_the_film's_valence_edge_eV": 0.13, "share_on_the_guest": 0.63}, "lowest_empty_level": {"over_the_film's_valence_edge_eV": 1.54, "share_on_the_guest": 0.52}, "film's_strain_energy_eV": 4.31, "atoms_within_3.6_Å_of_the_guest_xyz": "N 0.16 -1.95 0.38; N 1.52 -0.31 1.42; B 0.34 -1.25 1.74; N -2.22 -1.00 0.54; H 0.92 -2.53 0.02; N 0.36 1.68 2.13; B 1.60 1.08 1.96; B 2.76 -0.73 0.75; Si -1.46 -2.62 0.23; H -0.61 0.71 -2.90; Si -2.04 -0.73 2.37; N -0.58 -1.59 2.83; N 3.33 0.18 -0.31"}, "hops": [{"top_eV": 3.61, "neighbours_at_the_top_Å": "H 1.91, N 2.05, N 2.06, N 2.24", "next_site_eV": 1.23, "neighbours_there_Å": "N 2.01, N 2.02, B 2.18, N 2.19, N 2.28", "guest_moves_Å": 1.7, "film's_largest_move_Å": 2.5, "lesser_sites_passed": 3}, {"top_eV": 2.52, "neighbours_at_the_top_Å": "N 2.02, N 2.06, N 2.25, N 2.65, N 2.82, B 3.11", "next_site_eV": 1.98, "neighbours_there_Å": "N 2.09, N 2.12, N 2.30, N 2.41, N 2.42, B 2.47, C 2.61, Si 2.94", "guest_moves_Å": 1.5, "film's_largest_move_Å": 0.4}, {"top_eV": 3.4, "neighbours_at_the_top_Å": "N 1.94, N 2.12, N 2.24, N 2.54", "next_site_eV": 2.91, "neighbours_there_Å": "N 1.95, N 2.19, N 2.31, N 2.43", "guest_moves_Å": 2.2, "film's_largest_move_Å": 1.1}, {"top_eV": 4.82, "top_is": "the highest point of a pull or a band, as no saddle converged", "neighbours_at_the_top_Å": "N 2.02, N 2.29, B 3.06", "next_site_eV": 3.58, "neighbours_there_Å": "N 2.05, N 2.21, B 2.31, C 2.38, N 2.83", "guest_moves_Å": 2.0, "film's_largest_move_Å": 0.9}, {"top_is": "the highest point of a pull or a band, as no saddle converged", "neighbours_at_the_top_Å": "N 1.99, N 2.10, B 2.17, N 2.49, N 2.73", "next_site_eV": 5.36, "neighbours_there_Å": "N 2.12, N 2.15, N 2.21", "guest_moves_Å": 6.0, "film's_largest_move_Å": 2.0, "lesser_sites_passed": 1}, {"top_eV": 6.07, "neighbours_at_the_top_Å": "N 2.18, H 2.20, N 2.25, N 2.33, N 2.85, N 2.94", "next_site_eV": 2.8, "neighbours_there_Å": "N 2.06, N 2.12, N 2.26, B 2.34, N 2.42, N 2.45, N 2.64", "guest_moves_Å": 4.3, "film's_largest_move_Å": 1.9, "lesser_sites_passed": 3}], "film's_bonds_changed_at_the_end": {"broken": {"Si–N": 1, "B–N": 1, "N–H": 1}, "made": {"Si–N": 2, "B–N": 2, "N–H": 2}}}}, "cell 3": {"search": "17 paths that a learned potential proposed, 1078 pulls (442 of them drawing together atoms of the film that had lost a bond) and 35 bands met 631 sites and 109 converged saddles, in 55,265 force calls, of which the last 8,211 gained little or nothing. It had gone on from a lower site that was found after it first ended.", "r²SCAN": {"lowest_site": {"film's_bonds_changed": {"broken": {"Si–N": 3, "B–N": 4}, "made": {"Si–Si": 1, "Si–N": 1, "B–N": 2}}, "neighbours_Å": "N 1.98, N 2.10, N 2.12, B 2.30, N 2.31, N 2.74", "cell's_moment_μB": 1.0, "guest's_Hirshfeld_moment_μB": 0.7, "highest_filled_level": {"over_the_film's_valence_edge_eV": 2.01, "share_on_the_guest": 0.55}, "film's_strain_energy_eV": 7.11, "atoms_within_3.6_Å_of_the_guest_xyz": "N 1.19 1.46 -0.59; N 1.18 -1.58 -0.71; N -0.94 -0.69 -1.77; B 1.19 -0.61 1.87; N -1.37 0.89 1.63; H -1.92 1.50 1.00; H 0.93 2.44 -0.68; N -1.27 -2.36 0.57; Si 0.24 -1.89 -2.07; Si 2.65 -1.41 0.05; B 2.61 1.27 -0.80; H -0.64 -2.99 0.07; B -2.41 -1.88 -0.25; Si -2.48 -0.42 1.96; H 2.31 1.35 1.74; N -3.10 -0.83 0.44; N 2.39 -1.39 1.72; N 0.77 -0.33 3.19; N 3.30 -0.01 -0.72; Si -1.84 -0.07 -3.03"}, "highest_top": {"distance_from_the_lowest_site_Å": 4.4, "film's_bonds_changed_since_then": {"broken": {"B–N": 1}, "made": {"B–N": 3}}, "neighbours_Å": "N 2.07, N 2.12, N 2.33, N 2.36, Si 2.49, N 2.86", "cell's_moment_μB": 1.0, "guest's_Hirshfeld_moment_μB": 0.87, "highest_filled_level": {"over_the_film's_valence_edge_eV": 0.75, "share_on_the_guest": 0.54}, "lowest_empty_level": {"over_the_film's_valence_edge_eV": 1.78, "share_on_the_guest": 0.6}, "film's_strain_energy_eV": 4.3, "atoms_within_3.6_Å_of_the_guest_xyz": "N -0.43 1.99 0.41; N 0.15 0.69 -1.99; N -1.91 -0.93 -0.98; N -1.12 0.26 2.06; Si -2.41 -0.18 0.61; H 0.80 -0.02 -2.38; H 0.47 2.49 0.40; B -0.88 1.69 1.82; Si -1.52 0.43 -2.30; N 1.95 1.92 -0.84; B -1.36 2.77 -0.70; Si 0.94 2.33 -2.10; N -2.31 1.79 -1.61"}, "hops": [{"top_eV": 3.83, "top_is": "the highest point of a pull or a band, as no saddle converged", "neighbours_at_the_top_Å": "B 2.03, N 2.14, N 2.16, N 2.16, N 2.30, N 2.40, N 2.69", "next_site_eV": 1.1, "neighbours_there_Å": "N 2.21, N 2.28, N 2.29, N 2.29, N 2.32, B 2.35, N 2.48, N 2.66", "guest_moves_Å": 1.9, "film's_largest_move_Å": 1.6, "lesser_sites_passed": 1}, {"top_eV": 4.55, "neighbours_at_the_top_Å": "N 1.97, N 2.22, H 2.23, N 2.94", "next_site_eV": 3.01, "neighbours_there_Å": "N 2.02, N 2.13, N 2.19", "guest_moves_Å": 3.1, "film's_largest_move_Å": 1.7, "lesser_sites_passed": 4}, {"top_eV": 4.6, "neighbours_at_the_top_Å": "N 2.07, N 2.12, N 2.33, N 2.36, Si 2.49, N 2.86", "next_site_eV": 0.46, "neighbours_there_Å": "N 2.03, N 2.05, N 2.07, Si 2.42, N 2.44", "guest_moves_Å": 2.1, "film's_largest_move_Å": 1.6, "lesser_sites_passed": 1}, {"top_eV": 3.34, "top_is": "the highest point of a pull or a band, as no saddle converged", "neighbours_at_the_top_Å": "N 1.91, N 2.27, N 2.29, Si 3.23", "next_site_eV": 1.72, "neighbours_there_Å": "N 1.94, H 2.12, N 2.25, N 2.33, N 2.97", "guest_moves_Å": 3.8, "film's_largest_move_Å": 1.0, "lesser_sites_passed": 2}, {"top_eV": 3.55, "neighbours_at_the_top_Å": "N 1.91, N 2.24, N 2.51, B 3.07", "next_site_eV": 2.53, "neighbours_there_Å": "N 2.09, B 2.14, N 2.25, N 2.30, C 2.38, B 2.38, N 2.77", "guest_moves_Å": 3.3, "film's_largest_move_Å": 1.1, "lesser_sites_passed": 2}, {"top_eV": 3.58, "neighbours_at_the_top_Å": "C 2.08, N 2.13, B 2.17, N 2.23, B 2.36, N 2.49", "next_site_eV": 3.46, "neighbours_there_Å": "C 2.11, N 2.12, N 2.16, B 2.19, N 2.27", "guest_moves_Å": 1.3, "film's_largest_move_Å": 0.9}], "film's_bonds_changed_at_the_end": {"broken": {"Si–N": 2, "B–N": 1, "N–H": 1}, "made": {"Si–N": 3, "B–N": 3, "N–H": 1}}, "lasting_change_in_the_film_eV": -0.41}}}, "doubts": ["Some of these results are doubtful; see the notes after them."], "notes_on_the_results": {"doubts": ["The highest top in cell 1 is the highest point of a pull or a band, as no saddle converged, so it's rough.", "At the lowest site in cell 1, the guest binds to or undoes a flaw of the cell's own (C with 3 bonds, N with 4 bonds, Si with 3 bonds, Si with 5 bonds), which may hold some of the charge, and may be rarer in a real film.", "In the single step over the highest top in cell 1, one of the film's atoms moves 0.7 Å, and the guest only 0.1 Å. That may be what frees the guest, or a lower chain may avoid it.", "The highest top in cell 2 is the highest point of a pull or a band, as no saddle converged, so it's rough.", "At the lowest site in cell 3, the guest binds to or undoes a flaw of the cell's own (B with 4 bonds), which may hold some of the charge, and may be rarer in a real film."]}, "run_times": ["further relaxations at one charge, in r²SCAN at the searches' cutoff, in our DFT code, 3 runs (125 atoms): 120 to 171 s each on one H100.", "a stretch of the search for hops, in r²SCAN at the searches' cutoff, in our DFT code, 11 runs (125 atoms): 53 to 4,271 s each on one H100.", "searches for saddles and their ends with a learned potential, and not DFT, 8 runs (125 atoms): 406 to 713 s each on one shared H100.", "saddles from proposed paths, in r²SCAN at the searches' cutoff, in our DFT code, 4 runs (125 atoms): 326 to 689 s each on one H100.", "bands that could complete a lower chain, in r²SCAN at the searches' cutoff, in our DFT code, 5 runs (125 atoms): 137 to 243 s each on one H100.", "single points in r²SCAN, with the search for lower states, in our DFT code, 13 runs (124 to 125 atoms): 133 to 901 s each on 8 vCPUs (AMD EPYC 9755).", "single points in r²SCAN, then r²SCAN+rVV10, then PBEsol, with the search for lower states, in our DFT code, 8 runs (125 atoms): 211 to 617 s each on 8 vCPUs (AMD EPYC 9755).", "single points in HSE06, then DD-PBE0, with the search for lower states, in our DFT code, 8 runs (125 atoms): 29 to 49 s each on one H100.", "relaxations of the film with the guest taken out, in r²SCAN at the searches' cutoff, in our DFT code, 4 runs (124 atoms): 373 to 704 s each on 4 vCPUs (AMD EPYC 9755)."]}